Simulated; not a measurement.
{"material": "amorphous Si₀.₈Sc₀.₂O₁.₆₃N₀.₁₈ on monolayer WS₂", "family": "amorphous insulators on monolayer channels", "design": {"channel": "WS2", "host": "Si", "guest": "Sc", "share": 0.2, "nitrogen": 0.1}, "what": "one periodic stack of amorphous Si₀.₈Sc₀.₂O₁.₆₃N₀.₁₈ and monolayer WS₂, with two interfaces", "formula": "Sc9W12H8N9O76S24Si36", "method": "A stack is periodic, with one perfect trigonal prismatic sheet of 12 formula units between the two faces of a film of the insulator. The film was melted and quenched alone by the learned potential PET-MAD, with every mass set to 25 u, and four hydrogens on each face, which extra anions balance (two H₂O in an oxide). Restraints kept it within 21 Å, the anions apart, and each hydrogen on an anion near its face. That potential, with D3's dispersion, laid the sheet on the film and set the stack's height. Then r²SCAN+rVV10 relaxed its atoms for up to about eight steps at Γ, and r²SCAN at one other k-point lined up the sheet and the film's middle by the potentials at their atoms. The insulator's edges are medians over 6 cells of the glass alone, which PET-MAD quenched and r²SCAN relaxed. They are from PBE0 with 1/ε∞ of exact exchange, in one snapshot of PET-MAD's zero-point and 300 K vibrations. The sheet is cut from the 2H crystal, as r²SCAN+rVV10 relaxes that. Its edges are the free sheet's in HSE06, each moved as spin–orbit coupling moves r²SCAN's. The code is our DFT code, but for the crystal, the spin–orbit shifts and the glass's ε∞, which are VASP's.", "check_against_measurements": {"summary": "This method failed its check, against 20 barriers for holes by photoemission on MoS₂ and WS₂ of one or more layers. A change of insulator was 1.31 eV off (root mean square), where 0.5 was allowed and predicting no change gives 1.28. The values were 1.0 eV off, and the worst, one each of TiO₂ and ZnO, 2.5 eV. Three changes of channel on silica were 0.95 eV off, against 0.57. Six conduction edges by internal photoemission were from 0.4 eV too low to 1.4 eV too high. These figures are from before hydrogen was tethered to the anions in the melt. The channel's gap, which the barrier for electrons subtracts, is unchecked, as are the density, the permittivity and the bonds.", "properties": {}}, "caveats": ["The barriers rest on the dipoles of the film's faces, which the potential and the assumed amount of hydrogen set, and the standard errors leave that out. The potential feels no long-range field, and nothing keeps a film unpolarised. So a stack's barriers are for the film's middle, between faces whose own can differ by 2 eV. An insulator that is grown on a sheet may meet it quite differently, and its screening of the sheet's gap isn't included.", "A stack has a gap if r²SCAN gives it over 0.3 eV at its one k-point. The others are averaged in, and the mean is unsound if they are the majority.", "By our own rule, a cell is partly crystallised if its cations' strongest Bragg peak is over half a perfect crystal's. Glassy ones have 0.15 to 0.4 of it, and some lie between.", "The hybrid's gaps of these glasses can miss those of real films by about 2 eV either way. Silica's is 9.9 eV against a measured 8.9 (Afanas'ev and Stesmans, 2000).", "The quick quench leaves defects in some films, such as molecules of water, or silicon with under four anions."], "against_photoemission": "This very pair wasn't compared. In the check's SiO₂ on monolayer WS₂, the barrier for holes is 0.97 eV above one group's measured value. In the check's SiO₂ on multilayer WS₂, the insulator's conduction edge over the channel's valence edge is 0.59 eV above one group's measured value, and the barrier for holes is 0.85 eV above one group's measured value. Nitrogen moves the valence edge, and this design may miss by another amount.", "this_stack": {"electron_barrier_ev": 1.96, "hole_barrier_ev": 3.386, "r2scan_gap_at_one_k_point_ev": 2.224}, "mean_of_all_stacks": {"electron_barrier_ev": 2.322, "hole_barrier_ev": 3.002, "percent_with_a_gap": 93.75}, "partly_crystallised": false, "strongest_bragg_peak_of_the_cations": 0.174, "closest_pair_across_without_hydrogen": {"atoms": "S–O", "angstrom": 2.91}, "hydrogens_on_no_anion": 0, "oxygens_with_two_or_more_hydrogens": 0, "silicons_with_under_four_anions": 0, "quench_ps": 14.4, "structure_from_learned_potential": {"lattice_angstrom": [[10.97, 0.0, 0.0], [-5.485, 9.5, 0.0], [0.0, 0.0, 27.626]], "sites_fractional": [["W", 0.1568, 0.653, 0.0544], ["S", 0.8233, 0.3187, 0.9981], ["S", 0.8234, 0.3193, 0.1109], ["W", 0.3221, 0.9849, 0.0551], ["S", 0.9897, 0.6519, 0.9978], ["S", 0.9896, 0.6523, 0.1109], ["W", 0.156, 0.152, 0.0543], ["S", 0.8239, 0.8191, 0.9975], ["S", 0.8224, 0.8185, 0.1106], ["W", 0.3229, 0.4852, 0.0536], ["S", 0.9893, 0.1521, 0.998], ["S", 0.9888, 0.1519, 0.1104], ["W", 0.4901, 0.8194, 0.0541], ["S", 0.156, 0.486, 0.9978], ["S", 0.1576, 0.486, 0.1107], ["W", 0.4894, 0.3183, 0.0543], ["S", 0.1569, 0.986, 0.998], ["S", 0.1556, 0.9863, 0.1112], ["W", 0.6575, 0.6522, 0.0537], ["S", 0.3229, 0.3182, 0.9975], ["S", 0.3231, 0.3197, 0.1104], ["W", 0.8225, 0.985, 0.0542], ["S", 0.4904, 0.6527, 0.9973], ["S", 0.4902, 0.6511, 0.1093], ["W", 0.6562, 0.1521, 0.0544], ["S", 0.3235, 0.8198, 0.9979], ["S", 0.3243, 0.8187, 0.1111], ["W", 0.8236, 0.4856, 0.0543], ["S", 0.488, 0.1505, 0.9989], ["S", 0.4901, 0.153, 0.1112], ["W", 0.99, 0.819, 0.0544], ["S", 0.6563, 0.484, 0.998], ["S", 0.6566, 0.4859, 0.1105], ["W", 0.9899, 0.3191, 0.0544], ["S", 0.6565, 0.9866, 0.9976], ["S", 0.6558, 0.9854, 0.1107], ["Si", 0.2399, 0.4508, 0.6782], ["O", 0.2519, 0.1209, 0.7344], ["O", 0.9433, 0.3295, 0.4319], ["Sc", 0.6755, 0.7763, 0.5319], ["O", 0.4797, 0.7773, 0.689], ["Si", 0.419, 0.5898, 0.5904], ["O", 0.9467, 0.7759, 0.4078], ["O", 0.4399, 0.2915, 0.3832], ["Si", 0.9039, 0.759, 0.7699], ["O", 0.7893, 0.6152, 0.8001], ["Si", 0.9466, 0.8, 0.5913], ["O", 0.2427, 0.7005, 0.3724], ["O", 0.0333, 0.9567, 0.5662], ["Si", 0.1029, 0.121, 0.4388], ["Si", 0.0658, 0.6403, 0.709], ["O", 0.0683, 0.2916, 0.8992], ["O", 0.728, 0.7554, 0.4652], ["O", 0.0586, 0.5302, 0.3113], ["O", 0.5662, 0.9945, 0.6344], ["Si", 0.5501, 0.1852, 0.8677], ["O", 0.0361, 0.5887, 0.6537], ["Si", 0.9722, 0.1927, 0.6499], ["O", 0.7995, 0.9724, 0.5447], ["Si", 0.3057, 0.1139, 0.5087], ["O", 0.5427, 0.9624, 0.2638], ["Si", 0.0986, 0.3852, 0.4618], ["Si", 0.6258, 0.3537, 0.6758], ["Si", 0.664, 0.5365, 0.5947], ["Si", 0.4423, 0.9635, 0.7957], ["O", 0.0054, 0.8829, 0.8045], ["Si", 0.1948, 0.8151, 0.5367], ["Si", 0.6438, 0.0433, 0.3961], ["O", 0.3063, 0.3519, 0.6861], ["O", 0.7437, 0.5129, 0.8898], ["Si", 0.8677, 0.896, 0.6826], ["O", 0.5433, 0.8781, 0.3793], ["Sc", 0.2166, 0.9967, 0.2964], ["Sc", 0.914, 0.3285, 0.3463], ["O", 0.1118, 0.246, 0.4718], ["N", 0.6946, 0.073, 0.4514], ["O", 0.3653, 0.7124, 0.4571], ["N", 0.134, 0.2623, 0.2183], ["O", 0.7006, 0.2718, 0.6543], ["Si", 0.6193, 0.283, 0.5261], ["N", 0.8363, 0.1705, 0.6147], ["Si", 0.7822, 0.4954, 0.8356], ["N", 0.7787, 0.6975, 0.5729], ["O", 0.7843, 0.3257, 0.3013], ["O", 0.29, 0.5546, 0.7253], ["Si", 0.8365, 0.8239, 0.4227], ["Si", 0.4897, 0.7983, 0.2619], ["O", 0.0454, 0.1826, 0.5925], ["Sc", 0.3205, 0.3717, 0.3681], ["Sc", 0.9489, 0.0588, 0.3457], ["Si", 0.1315, 0.2291, 0.2776], ["Si", 0.6628, 0.2516, 0.7667], ["O", 0.5564, 0.1224, 0.3744], ["O", 0.3904, 0.1606, 0.8613], ["O", 0.7685, 0.1051, 0.3528], ["O", 0.2895, 0.9844, 0.5421], ["O", 0.5372, 0.7595, 0.5966], ["O", 0.2828, 0.346, 0.3007], ["O", 0.2081, 0.1113, 0.6388], ["O", 0.8979, 0.2338, 0.5187], ["O", 0.0536, 0.7414, 0.5737], ["Sc", 0.1964, 0.049, 0.8016], ["Si", 0.4251, 0.1505, 0.362], ["O", 0.6955, 0.5051, 0.6495], ["O", 0.296, 0.4905, 0.8522], ["Si", 0.1592, 0.3309, 0.8485], ["N", 0.0716, 0.0549, 0.2914], ["Si", 0.2017, 0.6899, 0.3139], ["O", 0.1394, 0.189, 0.3841], ["O", 0.5035, 0.7547, 0.2076], ["Sc", 0.118, 0.5707, 0.5941], ["Si", 0.2968, 0.638, 0.5106], ["Si", 0.5786, 0.8573, 0.6452], ["O", 0.2116, 0.4649, 0.4126], ["O", 0.6241, 0.1702, 0.5633], ["N", 0.1974, 0.0535, 0.4601], ["O", 0.4713, 0.215, 0.4971], ["O", 0.0633, 0.3461, 0.8062], ["O", 0.8249, 0.8195, 0.7342], ["O", 0.5383, 0.0945, 0.7567], ["O", 0.4618, 0.2495, 0.6673], ["O", 0.2621, 0.2013, 0.5463], ["O", 0.9178, 0.4753, 0.8293], ["O", 0.9359, 0.0006, 0.4246], ["O", 0.9463, 0.835, 0.6486], ["Si", 0.3209, 0.6365, 0.4061], ["Si", 0.1485, 0.1091, 0.5867], ["O", 0.7476, 0.8148, 0.3716], ["O", 0.5042, 0.5077, 0.5986], ["O", 0.0667, 0.3411, 0.675], ["O", 0.013, 0.2487, 0.311], ["Si", 0.8065, 0.2301, 0.471], ["O", 0.8144, 0.2631, 0.7685], ["O", 0.0281, 0.5065, 0.7433], ["Sc", 0.1474, 0.8653, 0.423], ["O", 0.2747, 0.0056, 0.3683], ["O", 0.6626, 0.3711, 0.7326], ["O", 0.5372, 0.0415, 0.8453], ["O", 0.6462, 0.3174, 0.821], ["N", 0.2818, 0.7349, 0.5549], ["O", 0.9785, 0.7086, 0.7305], ["Si", 0.3037, 0.2035, 0.6855], ["O", 0.4481, 0.6199, 0.3776], ["O", 0.6351, 0.2558, 0.9143], ["O", 0.6532, 0.4179, 0.5575], ["O", 0.7316, 0.8812, 0.6557], ["Si", 0.5869, 0.7686, 0.3568], ["O", 0.4378, 0.8186, 0.7772], ["O", 0.2882, 0.9341, 0.8019], ["O", 0.4345, 0.1491, 0.3017], ["O", 0.5855, 0.7622, 0.2989], ["Sc", 0.6209, 0.1411, 0.2986], ["O", 0.1964, 0.2117, 0.8374], ["O", 0.2334, 0.7552, 0.7143], ["Si", 0.8854, 0.1299, 0.5616], ["O", 0.9626, 0.0699, 0.684], ["O", 0.7411, 0.3292, 0.4853], ["N", 0.2729, 0.529, 0.6227], ["Si", 0.9621, 0.3994, 0.787], ["N", 0.1388, 0.4931, 0.5074], ["O", 0.4219, 0.6033, 0.5298], ["O", 0.146, 0.7753, 0.4812], ["Si", 0.3581, 0.7255, 0.7292], ["O", 0.1534, 0.796, 0.2961], ["Si", 0.6739, 0.1518, 0.6168], ["O", 0.3283, 0.698, 0.2825], ["H", 0.0623, 0.1947, 0.1946], ["H", 0.1934, 0.3581, 0.2035], ["H", 0.9933, 0.5211, 0.2859], ["H", 0.4852, 0.6618, 0.1999], ["H", 0.3785, 0.5023, 0.8683], ["H", 0.0391, 0.3577, 0.9084], ["H", 0.3632, 0.23, 0.869], ["H", 0.7049, 0.4182, 0.907]]}, "structure_after_r2scan": {"lattice_angstrom": [[10.97, 0.0, 0.0], [-5.485, 9.5, 0.0], [0.0, 0.0, 27.626]], "sites_fractional": [["W", 0.1308, 0.603, 0.055], ["S", 0.7986, 0.2694, 0.9977], ["S", 0.797, 0.2687, 0.1114], ["W", 0.2971, 0.9355, 0.0552], ["S", 0.9642, 0.6026, 0.9979], ["S", 0.9636, 0.6023, 0.1116], ["W", 0.1306, 0.1023, 0.0545], ["S", 0.7972, 0.7687, 0.9978], ["S", 0.797, 0.7693, 0.1116], ["W", 0.2971, 0.4351, 0.0544], ["S", 0.9638, 0.1023, 0.9978], ["S", 0.9636, 0.1019, 0.1113], ["W", 0.464, 0.7696, 0.0547], ["S", 0.1307, 0.4367, 0.9981], ["S", 0.131, 0.4361, 0.1114], ["W", 0.4639, 0.2686, 0.0544], ["S", 0.1307, 0.9353, 0.998], ["S", 0.1302, 0.9359, 0.1117], ["W", 0.6311, 0.6024, 0.0548], ["S", 0.2972, 0.2686, 0.9974], ["S", 0.2977, 0.2688, 0.1111], ["W", 0.7971, 0.9355, 0.0545], ["S", 0.4643, 0.6025, 0.9979], ["S", 0.4634, 0.6015, 0.1111], ["W", 0.6308, 0.1027, 0.0542], ["S", 0.2972, 0.7694, 0.998], ["S", 0.2977, 0.7691, 0.1119], ["W", 0.7974, 0.4355, 0.0546], ["S", 0.4624, 0.1008, 0.998], ["S", 0.4647, 0.1028, 0.1116], ["W", 0.9635, 0.7689, 0.0548], ["S", 0.6304, 0.4359, 0.9982], ["S", 0.6305, 0.4351, 0.1115], ["W", 0.9641, 0.2691, 0.0547], ["S", 0.6305, 0.9357, 0.9975], ["S", 0.6311, 0.937, 0.111], ["Si", 0.2479, 0.4614, 0.6775], ["O", 0.2594, 0.1342, 0.7342], ["O", 0.9534, 0.3454, 0.4326], ["Sc", 0.6821, 0.7876, 0.5327], ["O", 0.4854, 0.7858, 0.6889], ["Si", 0.4266, 0.6046, 0.5897], ["O", 0.9622, 0.8022, 0.4073], ["O", 0.4538, 0.3117, 0.3825], ["Si", 0.908, 0.765, 0.7696], ["O", 0.7955, 0.6205, 0.7996], ["Si", 0.9566, 0.8152, 0.5914], ["O", 0.2558, 0.721, 0.3721], ["O", 0.0406, 0.9706, 0.565], ["Si", 0.1161, 0.1422, 0.439], ["Si", 0.0693, 0.6474, 0.708], ["O", 0.0361, 0.2702, 0.8958], ["O", 0.7403, 0.7741, 0.4658], ["O", 0.0717, 0.5476, 0.3121], ["O", 0.5746, 0.0083, 0.6368], ["Si", 0.5477, 0.191, 0.8671], ["O", 0.0376, 0.5968, 0.6524], ["Si", 0.9781, 0.2032, 0.6508], ["O", 0.8051, 0.9843, 0.5455], ["Si", 0.3171, 0.1338, 0.5094], ["O", 0.5518, 0.9779, 0.265], ["Si", 0.1092, 0.4047, 0.4617], ["Si", 0.6293, 0.3654, 0.676], ["Si", 0.6739, 0.5512, 0.5959], ["Si", 0.4427, 0.9697, 0.7953], ["O", 0.009, 0.89, 0.8038], ["Si", 0.2072, 0.8351, 0.5371], ["Si", 0.6562, 0.0638, 0.3949], ["O", 0.3162, 0.3636, 0.6833], ["O", 0.7502, 0.5177, 0.8895], ["Si", 0.874, 0.906, 0.683], ["O", 0.5541, 0.8986, 0.3783], ["Sc", 0.2339, 0.0161, 0.2933], ["Sc", 0.9276, 0.3456, 0.3471], ["O", 0.1271, 0.2686, 0.4719], ["N", 0.702, 0.091, 0.4508], ["O", 0.3763, 0.7331, 0.457], ["N", 0.1445, 0.2792, 0.2183], ["O", 0.7093, 0.2893, 0.6536], ["Si", 0.6308, 0.2974, 0.528], ["N", 0.8431, 0.1829, 0.6153], ["Si", 0.7874, 0.5004, 0.8353], ["N", 0.7892, 0.7108, 0.5731], ["O", 0.7993, 0.345, 0.3024], ["O", 0.2969, 0.5626, 0.7251], ["Si", 0.8493, 0.846, 0.4236], ["Si", 0.5006, 0.8138, 0.2618], ["O", 0.0511, 0.1933, 0.5932], ["Sc", 0.3338, 0.3917, 0.3684], ["Sc", 0.9618, 0.0751, 0.3457], ["Si", 0.1452, 0.2492, 0.2778], ["Si", 0.6627, 0.2576, 0.7663], ["O", 0.5702, 0.143, 0.3722], ["O", 0.3912, 0.1708, 0.8568], ["O", 0.7829, 0.1233, 0.3529], ["O", 0.3007, 0.0043, 0.5429], ["O", 0.5442, 0.7745, 0.5965], ["O", 0.2945, 0.3685, 0.3013], ["O", 0.2122, 0.119, 0.6388], ["O", 0.9087, 0.2461, 0.519], ["O", 0.0666, 0.7597, 0.5743], ["Sc", 0.1998, 0.057, 0.8013], ["Si", 0.4386, 0.1712, 0.3605], ["O", 0.697, 0.5199, 0.6517], ["O", 0.2746, 0.4851, 0.8577], ["Si", 0.1434, 0.3247, 0.8491], ["N", 0.0905, 0.0768, 0.2926], ["Si", 0.2135, 0.7079, 0.3137], ["O", 0.1519, 0.2089, 0.3843], ["O", 0.5156, 0.7711, 0.2078], ["Sc", 0.1274, 0.5879, 0.5935], ["Si", 0.307, 0.658, 0.5103], ["Si", 0.5859, 0.8695, 0.6459], ["O", 0.221, 0.4848, 0.4124], ["O", 0.6319, 0.1792, 0.5636], ["N", 0.2119, 0.0753, 0.46], ["O", 0.4835, 0.2358, 0.4989], ["O", 0.0619, 0.3454, 0.8029], ["O", 0.8286, 0.8254, 0.7337], ["O", 0.5383, 0.1006, 0.7561], ["O", 0.4671, 0.2565, 0.6654], ["O", 0.2692, 0.2182, 0.5469], ["O", 0.921, 0.4775, 0.8279], ["O", 0.948, 0.0225, 0.4261], ["O", 0.9562, 0.8501, 0.6486], ["Si", 0.332, 0.6561, 0.4061], ["Si", 0.1553, 0.1217, 0.5866], ["O", 0.7592, 0.8361, 0.3726], ["O", 0.5146, 0.5247, 0.5956], ["O", 0.0751, 0.3518, 0.675], ["O", 0.0238, 0.2635, 0.3111], ["Si", 0.8165, 0.2454, 0.4717], ["O", 0.8147, 0.2697, 0.765], ["O", 0.0318, 0.5124, 0.7415], ["Sc", 0.1625, 0.8868, 0.4223], ["O", 0.2882, 0.0263, 0.3667], ["O", 0.6595, 0.3773, 0.7331], ["O", 0.5358, 0.0475, 0.8448], ["O", 0.6506, 0.3225, 0.8209], ["N", 0.294, 0.7546, 0.5548], ["O", 0.9836, 0.7167, 0.7298], ["Si", 0.3105, 0.2133, 0.6847], ["O", 0.4602, 0.6403, 0.3784], ["O", 0.6272, 0.2586, 0.9146], ["O", 0.6676, 0.43, 0.5611], ["O", 0.7383, 0.8908, 0.6555], ["Si", 0.5986, 0.789, 0.357], ["O", 0.4401, 0.8253, 0.7771], ["O", 0.2876, 0.9381, 0.8004], ["O", 0.4491, 0.1719, 0.3003], ["O", 0.597, 0.7796, 0.2993], ["Sc", 0.6338, 0.1628, 0.296], ["O", 0.1905, 0.2123, 0.8384], ["O", 0.2376, 0.7608, 0.7123], ["Si", 0.8916, 0.1419, 0.5623], ["O", 0.9673, 0.0805, 0.6852], ["O", 0.7539, 0.3457, 0.4876], ["N", 0.2801, 0.5424, 0.6221], ["Si", 0.9633, 0.4031, 0.7847], ["N", 0.1482, 0.5141, 0.5068], ["O", 0.4294, 0.6198, 0.529], ["O", 0.1589, 0.7985, 0.4814], ["Si", 0.3627, 0.7332, 0.7289], ["O", 0.1657, 0.8147, 0.2964], ["Si", 0.6807, 0.1648, 0.6178], ["O", 0.3391, 0.7135, 0.2824], ["H", 0.0723, 0.2089, 0.1952], ["H", 0.1983, 0.3755, 0.2032], ["H", 0.0042, 0.5347, 0.287], ["H", 0.4814, 0.6767, 0.1965], ["H", 0.343, 0.5014, 0.8821], ["H", 0.9929, 0.3252, 0.9039], ["H", 0.3591, 0.2363, 0.8654], ["H", 0.7057, 0.4224, 0.9063]]}, "definitions": "The barrier for holes is the channel's valence edge less the insulator's, and that for electrons is the insulator's conduction edge less the channel's. By our own rule, the glass's valence edge passes over one filled level for every 20 anions, which in oxides usually puts it 0.2 to 0.7 eV under the highest, and with nitrogen can put it further. Its conduction edge passes over up to as many empty levels that are spread over fewer than ten atoms.", "run_times": ["r²SCAN and HSE06 on the channel in our DFT code, 2 runs (3 to 12 atoms): 22 to 28 s each on 16 vCPUs (AMD EPYC, Intel Xeon).", "melt, quench and vibrations of the glass with PET-MAD, 6 runs (115 atoms): 2,435 to 3,350 s each on 4 vCPUs (AMD EPYC).", "r²SCAN relaxation of the glass in our DFT code, 6 runs (115 atoms): 192 to 335 s each on 16 vCPUs (AMD EPYC, Intel Xeon).", "levels of the glass in our DFT code, once with HSE06 and twice with dielectric-dependent PBE0, 6 runs (115 atoms): 290 to 438 s each on 16 vCPUs (AMD EPYC, Intel Xeon).", "melt and quench of the film with PET-MAD, 16 runs (138 atoms): 1,640 to 3,839 s each on 4 vCPUs (AMD EPYC).", "relaxation of the sheet on the film with PET-MAD and D3, 16 runs (174 atoms): 450 to 1,031 s each on 4 vCPUs (AMD EPYC).", "r²SCAN+rVV10 relaxation of the stack in our DFT code, 16 runs (174 atoms): 57 to 226 s each on 16 vCPUs (AMD EPYC, Intel Xeon)."]}